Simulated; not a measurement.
{"material": "amorphous Hf₀.₇Mg₀.₃O₁.₇ on 4H-SiC", "family": "amorphous insulators on GaN and silicon carbide", "design": {"channel": "4H-SiC", "host": "Hf", "guest": "Mg", "share": 0.3, "nitrogen": 0}, "what": "one periodic stack of amorphous Hf₀.₇Mg₀.₃O₁.₇ and 4H-SiC(0001), with two interfaces", "formula": "Hf26Mg11C120H24O75Si120", "method": "Quenched from the melt with the learned potential PET-MAD, and partly relaxed in r²SCAN with the channel's inner planes held. The barriers use this stack's line-up, HSE06 edges for the channel, and dielectric-dependent PBE0 edges for the vibrating glass. The channel is two mirrored halves, whose backs are capped with hydrogen and face each other across a gap.", "check_against_measurements": {"summary": "Barriers for holes were compared with 18 photoemission values from three groups, mostly of simple oxides on GaN. A change of insulator within one group's values was 0.63 eV off, against 1.03 eV for predicting no change, but among the metal oxides alone it was hardly better than predicting no change. Barriers for electrons failed the same check (1.6 eV off, no better than no change), and oxynitrides, the interface's own dipole and the other properties are unchecked.", "properties": {"barrier for holes": {"bar": "missed, with an error in a change of 0.63 eV, where 0.5 was allowed and predicting no change gives 1.03", "least_change_taken_as_resolved": "0.65 eV"}}, "failed": {"barrier for electrons": "an error in a change of 1.63 eV, against a bar of 0.50 and 1.60 for predicting no change"}}, "known_limit": "Against 12 measured cases on GaN and SiC, ten of this method's conduction edges were within about 0.8 eV, as often high as low. MgO's was about 3 eV too low, and that of an oxide of Al and Ti 1.5 eV too high. So a change in the barrier for electrons between insulators was no better than predicting none.", "caveats": ["By our own rule, a cell is partly crystallised if its cations' strongest Bragg peak is over half a perfect crystal's. Glassy ones have 0.15 to 0.4 of it, and some lie between.", "The hybrid's gaps of these glasses can miss those of real films by about 2 eV either way. Silica's is 9.9 eV against a measured 8.9 (Afanas'ev and Stesmans, 2000), and MgO's barriers on GaN are 2.3 eV for holes and 0.1 for electrons, against a measured 1.2 and 2.8 (Supardan and colleagues, 2019)."], "against_photoemission": "This very pair wasn't compared. In the check's HfO₂ on 4H-SiC, the insulator's conduction edge over the channel's valence edge is 0.23 eV above one group's measured value, and the barrier for holes is 0.57 eV above one group's measured value. This design may miss by another amount.", "quench_ps": 14.4, "partly_crystallised": false, "strongest_bragg_peak_of_the_cations": 0.27, "barriers_ev": {"electrons": 0.764, "holes": 2.186}, "r2scan_gap_at_one_k_point_ev": 2.574, "largest_force_left_ev_angstrom": 0.085, "structure_from_learned_potential": {"lattice_angstrom": [[9.228, 5.328, 0.0], [-9.228, 5.328, 0.0], [0.0, 0.0, 43.518]], "sites_fractional": [["Si", 0.9971, 0.5036, 0.63], ["Si", 0.1662, 0.8381, 0.6304], ["Si", 0.9996, 0.006, 0.6304], ["Si", 0.1685, 0.3392, 0.6285], ["Si", 0.3328, 0.6702, 0.6293], ["Si", 0.3317, 0.1702, 0.6288], ["Si", 0.4973, 0.5042, 0.6299], ["Si", 0.6654, 0.8376, 0.6311], ["Si", 0.5002, 0.0038, 0.6286], ["Si", 0.6638, 0.3357, 0.629], ["Si", 0.8322, 0.6736, 0.6298], ["Si", 0.835, 0.1727, 0.6292], ["C", 0.165, 0.6705, 0.616], ["C", 0.3324, 0.0026, 0.6152], ["C", 0.165, 0.1699, 0.615], ["C", 0.3337, 0.5042, 0.6147], ["C", 0.4992, 0.8367, 0.6153], ["C", 0.4991, 0.3378, 0.6152], ["C", 0.665, 0.6696, 0.6158], ["C", 0.8332, 0.0044, 0.6158], ["C", 0.6674, 0.171, 0.6152], ["C", 0.8305, 0.5043, 0.6155], ["C", 0.9998, 0.8384, 0.6161], ["C", 0.0008, 0.3384, 0.6151], ["Si", 0.1663, 0.6674, 0.5722], ["Si", 0.3329, 1.0, 0.5718], ["Si", 0.1659, 0.1668, 0.5717], ["Si", 0.3337, 0.5008, 0.5716], ["Si", 0.5, 0.8337, 0.572], ["Si", 0.5001, 0.3345, 0.5718], ["Si", 0.6662, 0.6669, 0.5722], ["Si", 0.8333, 0.0006, 0.5722], ["Si", 0.6669, 0.1673, 0.5717], ["Si", 0.8326, 0.5009, 0.572], ["Si", 0.9999, 0.8342, 0.5722], ["Si", 0.0001, 0.3342, 0.5718], ["C", 0.1667, 0.5, 0.5575], ["C", 0.3333, 0.8333, 0.5575], ["C", 0.1667, 1.0, 0.5575], ["C", 0.3333, 0.3333, 0.5575], ["C", 0.5, 0.6667, 0.5575], ["C", 0.5, 0.1667, 0.5575], ["C", 0.6667, 0.5, 0.5575], ["C", 0.8333, 0.8333, 0.5575], ["C", 0.6667, 1.0, 0.5575], ["C", 0.8333, 0.3333, 0.5575], ["C", 0.0, 0.6667, 0.5575], ["C", 0.0, 0.1667, 0.5575], ["Si", 0.1667, 0.5, 0.514], ["Si", 0.3333, 0.8333, 0.514], ["Si", 0.1667, 1.0, 0.514], ["Si", 0.3333, 0.3333, 0.514], ["Si", 0.5, 0.6667, 0.514], ["Si", 0.5, 0.1667, 0.514], ["Si", 0.6667, 0.5, 0.514], ["Si", 0.8333, 0.8333, 0.514], ["Si", 0.6667, 1.0, 0.514], ["Si", 0.8333, 0.3333, 0.514], ["Si", 0.0, 0.6667, 0.514], ["Si", 0.0, 0.1667, 0.514], ["C", 0.1667, 0.6667, 0.4995], ["C", 0.3333, 0.0, 0.4995], ["C", 0.1667, 0.1667, 0.4995], ["C", 0.3333, 0.5, 0.4995], ["C", 0.5, 0.8333, 0.4995], ["C", 0.5, 0.3333, 0.4995], ["C", 0.6667, 0.6667, 0.4995], ["C", 0.8333, 0.0, 0.4995], ["C", 0.6667, 0.1667, 0.4995], ["C", 0.8333, 0.5, 0.4995], ["C", 0.0, 0.8333, 0.4995], ["C", 0.0, 0.3333, 0.4995], ["Si", 0.1667, 0.6667, 0.4561], ["Si", 0.3333, 0.0, 0.4561], ["Si", 0.1667, 0.1667, 0.4561], ["Si", 0.3333, 0.5, 0.4561], ["Si", 0.5, 0.8333, 0.4561], ["Si", 0.5, 0.3333, 0.4561], ["Si", 0.6667, 0.6667, 0.4561], ["Si", 0.8333, 0.0, 0.4561], ["Si", 0.6667, 0.1667, 0.4561], ["Si", 0.8333, 0.5, 0.4561], ["Si", 0.0, 0.8333, 0.4561], ["Si", 0.0, 0.3333, 0.4561], ["C", 1.0, 0.5, 0.4418], ["C", 0.1667, 0.8333, 0.4418], ["C", 0.0, 0.0, 0.4418], ["C", 0.1667, 0.3333, 0.4418], ["C", 0.3333, 0.6667, 0.4418], ["C", 0.3333, 0.1667, 0.4418], ["C", 0.5, 0.5, 0.4418], ["C", 0.6667, 0.8333, 0.4418], ["C", 0.5, 1.0, 0.4418], ["C", 0.6667, 0.3333, 0.4418], ["C", 0.8333, 0.6667, 0.4418], ["C", 0.8333, 0.1667, 0.4418], ["Si", 1.0, 0.5, 0.3983], ["Si", 0.1667, 0.8333, 0.3983], ["Si", 0.0, 0.0, 0.3983], ["Si", 0.1667, 0.3333, 0.3983], ["Si", 0.3333, 0.6667, 0.3983], ["Si", 0.3333, 0.1667, 0.3983], ["Si", 0.5, 0.5, 0.3983], ["Si", 0.6667, 0.8333, 0.3983], ["Si", 0.5, 1.0, 0.3983], ["Si", 0.6667, 0.3333, 0.3983], ["Si", 0.8333, 0.6667, 0.3983], ["Si", 0.8333, 0.1667, 0.3983], ["C", 0.1667, 0.6667, 0.3838], ["C", 0.3333, 0.0, 0.3838], ["C", 0.1667, 0.1667, 0.3838], ["C", 0.3333, 0.5, 0.3838], ["C", 0.5, 0.8333, 0.3838], ["C", 0.5, 0.3333, 0.3838], ["C", 0.6667, 0.6667, 0.3838], ["C", 0.8333, 0.0, 0.3838], ["C", 0.6667, 0.1667, 0.3838], ["C", 0.8333, 0.5, 0.3838], ["C", 0.0, 0.8333, 0.3838], ["C", 0.0, 0.3333, 0.3838], ["H", 0.1667, 0.6667, 0.3592], ["H", 0.3333, 0.0, 0.3592], ["H", 0.1667, 0.1667, 0.3592], ["H", 0.3333, 0.5, 0.3592], ["H", 0.5, 0.8333, 0.3592], ["H", 0.5, 0.3333, 0.3592], ["H", 0.6667, 0.6667, 0.3592], ["H", 0.8333, 0.0, 0.3592], ["H", 0.6667, 0.1667, 0.3592], ["H", 0.8333, 0.5, 0.3592], ["H", 0.0, 0.8333, 0.3592], ["H", 0.0, 0.3333, 0.3592], ["Si", 0.0017, 0.5, 0.9988], ["Si", 0.1702, 0.8327, 0.9992], ["Si", 0.0029, 0.9993, 0.999], ["Si", 0.1674, 0.3345, 0.0013], ["Si", 0.331, 0.6649, 0.9993], ["Si", 0.3348, 0.1642, 0.0006], ["Si", 0.4986, 0.503, 0.0013], ["Si", 0.6692, 0.8336, 0.9983], ["Si", 0.5039, 0.9993, 0.9994], ["Si", 0.6642, 0.3326, 0.9995], ["Si", 0.8312, 0.6623, 0.0], ["Si", 0.8327, 0.1655, 0.9976], ["C", 0.1669, 0.6665, 0.0143], ["C", 0.3366, 0.9994, 0.0144], ["C", 0.1677, 0.1659, 0.0139], ["C", 0.3319, 0.5007, 0.0153], ["C", 0.5015, 0.8316, 0.0131], ["C", 0.4983, 0.3338, 0.0145], ["C", 0.6677, 0.6683, 0.0146], ["C", 0.8353, 0.9997, 0.0129], ["C", 0.6677, 0.1667, 0.0135], ["C", 0.8335, 0.4976, 0.0138], ["C", 0.0012, 0.8319, 0.0132], ["C", 0.9986, 0.3313, 0.0137], ["Si", 0.1666, 0.6667, 0.0576], ["Si", 0.3341, 0.9998, 0.0578], ["Si", 0.1665, 0.1662, 0.0578], ["Si", 0.3329, 0.5004, 0.0582], ["Si", 0.5004, 0.8329, 0.0573], ["Si", 0.4997, 0.3332, 0.0579], ["Si", 0.6671, 0.6676, 0.0579], ["Si", 0.8336, 0.9999, 0.0571], ["Si", 0.6671, 0.1667, 0.0573], ["Si", 0.8335, 0.4996, 0.0574], ["Si", 0.0002, 0.8331, 0.0573], ["Si", 0.9992, 0.3328, 0.0574], ["C", 0.1667, 0.5, 0.0722], ["C", 0.3333, 0.8333, 0.0722], ["C", 0.1667, 1.0, 0.0722], ["C", 0.3333, 0.3333, 0.0722], ["C", 0.5, 0.6667, 0.0722], ["C", 0.5, 0.1667, 0.0722], ["C", 0.6667, 0.5, 0.0722], ["C", 0.8333, 0.8333, 0.0722], ["C", 0.6667, 1.0, 0.0722], ["C", 0.8333, 0.3333, 0.0722], ["C", 0.0, 0.6667, 0.0722], ["C", 0.0, 0.1667, 0.0722], ["Si", 0.1667, 0.5, 0.1157], ["Si", 0.3333, 0.8333, 0.1157], ["Si", 0.1667, 1.0, 0.1157], ["Si", 0.3333, 0.3333, 0.1157], ["Si", 0.5, 0.6667, 0.1157], ["Si", 0.5, 0.1667, 0.1157], ["Si", 0.6667, 0.5, 0.1157], ["Si", 0.8333, 0.8333, 0.1157], ["Si", 0.6667, 1.0, 0.1157], ["Si", 0.8333, 0.3333, 0.1157], ["Si", 0.0, 0.6667, 0.1157], ["Si", 0.0, 0.1667, 0.1157], ["C", 0.1667, 0.6667, 0.1302], ["C", 0.3333, 0.0, 0.1302], ["C", 0.1667, 0.1667, 0.1302], ["C", 0.3333, 0.5, 0.1302], ["C", 0.5, 0.8333, 0.1302], ["C", 0.5, 0.3333, 0.1302], ["C", 0.6667, 0.6667, 0.1302], ["C", 0.8333, 0.0, 0.1302], ["C", 0.6667, 0.1667, 0.1302], ["C", 0.8333, 0.5, 0.1302], ["C", 0.0, 0.8333, 0.1302], ["C", 0.0, 0.3333, 0.1302], ["Si", 0.1667, 0.6667, 0.1736], ["Si", 0.3333, 0.0, 0.1736], ["Si", 0.1667, 0.1667, 0.1736], ["Si", 0.3333, 0.5, 0.1736], ["Si", 0.5, 0.8333, 0.1736], ["Si", 0.5, 0.3333, 0.1736], ["Si", 0.6667, 0.6667, 0.1736], ["Si", 0.8333, 0.0, 0.1736], ["Si", 0.6667, 0.1667, 0.1736], ["Si", 0.8333, 0.5, 0.1736], ["Si", 0.0, 0.8333, 0.1736], ["Si", 0.0, 0.3333, 0.1736], ["C", 1.0, 0.5, 0.1879], ["C", 0.1667, 0.8333, 0.1879], ["C", 0.0, 0.0, 0.1879], ["C", 0.1667, 0.3333, 0.1879], ["C", 0.3333, 0.6667, 0.1879], ["C", 0.3333, 0.1667, 0.1879], ["C", 0.5, 0.5, 0.1879], ["C", 0.6667, 0.8333, 0.1879], ["C", 0.5, 1.0, 0.1879], ["C", 0.6667, 0.3333, 0.1879], ["C", 0.8333, 0.6667, 0.1879], ["C", 0.8333, 0.1667, 0.1879], ["Si", 1.0, 0.5, 0.2314], ["Si", 0.1667, 0.8333, 0.2314], ["Si", 0.0, 0.0, 0.2314], ["Si", 0.1667, 0.3333, 0.2314], ["Si", 0.3333, 0.6667, 0.2314], ["Si", 0.3333, 0.1667, 0.2314], ["Si", 0.5, 0.5, 0.2314], ["Si", 0.6667, 0.8333, 0.2314], ["Si", 0.5, 1.0, 0.2314], ["Si", 0.6667, 0.3333, 0.2314], ["Si", 0.8333, 0.6667, 0.2314], ["Si", 0.8333, 0.1667, 0.2314], ["C", 0.1667, 0.6667, 0.2459], ["C", 0.3333, 0.0, 0.2459], ["C", 0.1667, 0.1667, 0.2459], ["C", 0.3333, 0.5, 0.2459], ["C", 0.5, 0.8333, 0.2459], ["C", 0.5, 0.3333, 0.2459], ["C", 0.6667, 0.6667, 0.2459], ["C", 0.8333, 0.0, 0.2459], ["C", 0.6667, 0.1667, 0.2459], ["C", 0.8333, 0.5, 0.2459], ["C", 0.0, 0.8333, 0.2459], ["C", 0.0, 0.3333, 0.2459], ["H", 0.1667, 0.6667, 0.2705], ["H", 0.3333, 0.0, 0.2705], ["H", 0.1667, 0.1667, 0.2705], ["H", 0.3333, 0.5, 0.2705], ["H", 0.5, 0.8333, 0.2705], ["H", 0.5, 0.3333, 0.2705], ["H", 0.6667, 0.6667, 0.2705], ["H", 0.8333, 0.0, 0.2705], ["H", 0.6667, 0.1667, 0.2705], ["H", 0.8333, 0.5, 0.2705], ["H", 0.0, 0.8333, 0.2705], ["H", 0.0, 0.3333, 0.2705], ["O", 0.0354, 0.0666, 0.727], ["Hf", 0.1832, 0.1869, 0.9333], ["O", 0.9533, 0.7525, 0.9001], ["O", 0.9428, 0.9667, 0.7906], ["O", 0.5147, 0.266, 0.8452], ["Mg", 0.6455, 0.2297, 0.8754], ["O", 0.106, 0.4084, 0.7188], ["O", 0.1897, 0.8433, 0.9619], ["O", 0.4873, 0.5024, 0.6686], ["Hf", 0.1129, 0.1398, 0.8191], ["O", 0.4778, 0.5349, 0.8479], ["O", 0.4865, 0.6507, 0.7278], ["Mg", 0.6223, 0.6219, 0.7565], ["O", 0.3293, 0.6627, 0.6667], ["Hf", 0.8964, 0.7699, 0.8174], ["O", 0.9317, 0.1579, 0.8341], ["O", 0.2765, 0.719, 0.7229], ["Hf", 0.4261, 0.8667, 0.8697], ["Hf", 0.8525, 0.8142, 0.9315], ["O", 0.1546, 0.3068, 0.7884], ["O", 0.4545, 0.4765, 0.7887], ["O", 0.1969, 0.945, 0.725], ["Hf", 0.739, 0.9958, 0.8172], ["O", 0.0973, 0.4606, 0.8297], ["Hf", 0.3085, 0.528, 0.701], ["O", 0.8376, 0.3739, 0.8512], ["O", 0.7444, 0.828, 0.8347], ["Hf", 0.5917, 0.4425, 0.9333], ["O", 0.3273, 0.3469, 0.7209], ["O", 0.8117, 0.1282, 0.7805], ["O", 0.6994, 0.4094, 0.8996], ["O", 0.0337, 0.6975, 0.846], ["Hf", 0.8404, 0.9837, 0.7521], ["O", 0.2184, 0.3115, 0.847], ["Hf", 0.4585, 0.1091, 0.8124], ["O", 0.4987, 0.5177, 0.964], ["O", 0.3263, 0.1495, 0.9622], ["Mg", 0.7732, 0.4337, 0.7661], ["O", 0.751, 0.6018, 0.7877], ["O", 0.0455, 0.9571, 0.8442], ["O", 0.1695, 0.8509, 0.6687], ["Hf", 0.6705, 0.1467, 0.7016], ["O", 0.8411, 0.1837, 0.6674], ["Hf", 0.7076, 0.0326, 0.9237], ["O", 0.979, 0.4961, 0.779], ["Mg", 0.3082, 0.3034, 0.7647], ["O", 0.6655, 0.8345, 0.6675], ["Mg", 0.6516, 0.6859, 0.6941], ["Mg", 0.6389, 0.7103, 0.8709], ["Hf", 0.345, 0.9857, 0.9343], ["O", 0.6587, 0.6483, 0.9128], ["O", 0.572, 0.8414, 0.8935], ["O", 0.2803, 0.6247, 0.7813], ["Mg", 0.9728, 0.3187, 0.7953], ["O", 0.3142, 0.9622, 0.8455], ["O", 0.337, 0.5725, 0.9057], ["Hf", 0.8317, 0.51, 0.6952], ["O", 0.6461, 0.3347, 0.9625], ["O", 0.6739, 0.8366, 0.9595], ["Hf", 0.342, 0.9171, 0.7008], ["O", 0.3258, 0.6527, 0.9615], ["O", 0.5969, 0.2994, 0.7894], ["O", 0.0054, 0.0155, 0.6688], ["O", 0.8166, 0.6549, 0.9626], ["O", 0.8257, 0.1138, 0.7206], ["Hf", 0.8814, 0.5444, 0.8786], ["Hf", 0.0168, 0.2061, 0.6978], ["O", 0.0187, 0.5021, 0.9618], ["O", 0.8201, 0.1533, 0.9602], ["O", 0.2036, 0.0374, 0.9081], ["O", 0.3364, 0.1802, 0.6658], ["O", 0.7999, 0.184, 0.8917], ["O", 0.3344, 0.7034, 0.8377], ["O", 0.0653, 0.7822, 0.7905], ["Hf", 0.1604, 0.4927, 0.932], ["O", 0.6402, 0.8433, 0.7757], ["Hf", 0.4698, 0.3182, 0.6974], ["O", 0.0327, 0.4954, 0.8961], ["Hf", 0.3093, 0.5022, 0.8186], ["O", 0.0146, 0.0022, 0.9603], ["O", 0.6477, 0.5034, 0.7177], ["Hf", 0.0052, 0.8702, 0.7036], ["O", 0.9771, 0.5012, 0.667], ["Mg", 0.0841, 0.568, 0.7394], ["O", 0.5074, 0.9963, 0.961], ["O", 0.2638, 0.823, 0.8999], ["Hf", 0.5908, 0.4529, 0.8211], ["Hf", 0.136, 0.654, 0.8101], ["O", 0.5046, 0.0127, 0.6664], ["O", 0.836, 0.6841, 0.6687], ["Hf", 0.1382, 0.8873, 0.8747], ["Mg", 0.497, 0.6788, 0.9353], ["O", 0.5352, 0.9494, 0.7227], ["O", 0.4799, 0.149, 0.7143], ["O", 0.3882, 0.9362, 0.7795], ["O", 0.9769, 0.6671, 0.7207], ["O", 0.1134, 0.2955, 0.9052], ["O", 0.7831, 0.3437, 0.7241], ["O", 0.2782, 0.1306, 0.7928], ["O", 0.5834, 0.0279, 0.8354], ["O", 0.1735, 0.3454, 0.6664], ["Hf", 0.4441, 0.7975, 0.7567], ["Mg", 0.2093, 0.9478, 0.769], ["O", 0.7586, 0.5992, 0.8479], ["O", 0.6585, 0.3326, 0.6678], ["O", 0.8505, 0.9735, 0.9101], ["O", 0.1731, 0.3372, 0.9628], ["Mg", 0.3386, 0.4167, 0.883], ["Hf", 0.983, 0.3139, 0.8691], ["O", 0.5169, 0.0558, 0.9019], ["O", 0.8077, 0.8062, 0.7264], ["O", 0.3899, 0.3258, 0.9152]]}, "structure_after_r2scan": {"lattice_angstrom": [[9.228, 5.328, 0.0], [-9.228, 5.328, 0.0], [0.0, 0.0, 43.518]], "sites_fractional": [["Si", 0.9976, 0.5021, 0.6302], ["Si", 0.1664, 0.8367, 0.6305], ["Si", 0.9996, 0.0043, 0.6304], ["Si", 0.1684, 0.3374, 0.6286], ["Si", 0.3329, 0.669, 0.6298], ["Si", 0.3317, 0.1686, 0.629], ["Si", 0.4969, 0.5027, 0.6301], ["Si", 0.6656, 0.8364, 0.6315], ["Si", 0.5003, 0.0023, 0.6289], ["Si", 0.664, 0.3343, 0.6291], ["Si", 0.8324, 0.6719, 0.63], ["Si", 0.8348, 0.1709, 0.6294], ["C", 0.1653, 0.6693, 0.6162], ["C", 0.3326, 0.0015, 0.6154], ["C", 0.1653, 0.1686, 0.6151], ["C", 0.3334, 0.5032, 0.6149], ["C", 0.4994, 0.8355, 0.6155], ["C", 0.499, 0.3365, 0.6154], ["C", 0.6652, 0.6685, 0.616], ["C", 0.8332, 0.003, 0.6159], ["C", 0.6673, 0.1695, 0.6154], ["C", 0.831, 0.5031, 0.6158], ["C", 0.9999, 0.837, 0.6163], ["C", 0.0008, 0.3371, 0.6153], ["Si", 0.1665, 0.6672, 0.5723], ["Si", 0.3329, 0.9997, 0.5719], ["Si", 0.166, 0.1666, 0.5718], ["Si", 0.3336, 0.5006, 0.5717], ["Si", 0.4999, 0.8334, 0.5721], ["Si", 0.5, 0.3343, 0.5719], ["Si", 0.6662, 0.6666, 0.5723], ["Si", 0.8333, 0.0003, 0.5723], ["Si", 0.6669, 0.167, 0.5718], ["Si", 0.8326, 0.5006, 0.5721], ["Si", 0.9999, 0.834, 0.5722], ["Si", 0.0002, 0.3339, 0.5719], ["C", 0.1667, 0.5, 0.5575], ["C", 0.3333, 0.8333, 0.5575], ["C", 0.1667, 1.0, 0.5575], ["C", 0.3333, 0.3333, 0.5575], ["C", 0.5, 0.6667, 0.5575], ["C", 0.5, 0.1667, 0.5575], ["C", 0.6667, 0.5, 0.5575], ["C", 0.8333, 0.8333, 0.5575], ["C", 0.6667, 1.0, 0.5575], ["C", 0.8333, 0.3333, 0.5575], ["C", 0.0, 0.6667, 0.5575], ["C", 0.0, 0.1667, 0.5575], ["Si", 0.1667, 0.5, 0.514], ["Si", 0.3333, 0.8333, 0.514], ["Si", 0.1667, 1.0, 0.514], ["Si", 0.3333, 0.3333, 0.514], ["Si", 0.5, 0.6667, 0.514], ["Si", 0.5, 0.1667, 0.514], ["Si", 0.6667, 0.5, 0.514], ["Si", 0.8333, 0.8333, 0.514], ["Si", 0.6667, 1.0, 0.514], ["Si", 0.8333, 0.3333, 0.514], ["Si", 0.0, 0.6667, 0.514], ["Si", 0.0, 0.1667, 0.514], ["C", 0.1667, 0.6667, 0.4995], ["C", 0.3333, 0.0, 0.4995], ["C", 0.1667, 0.1667, 0.4995], ["C", 0.3333, 0.5, 0.4995], ["C", 0.5, 0.8333, 0.4995], ["C", 0.5, 0.3333, 0.4995], ["C", 0.6667, 0.6667, 0.4995], ["C", 0.8333, 0.0, 0.4995], ["C", 0.6667, 0.1667, 0.4995], ["C", 0.8333, 0.5, 0.4995], ["C", 0.0, 0.8333, 0.4995], ["C", 0.0, 0.3333, 0.4995], ["Si", 0.1667, 0.6667, 0.4561], ["Si", 0.3333, 0.0, 0.4561], ["Si", 0.1667, 0.1667, 0.4561], ["Si", 0.3333, 0.5, 0.4561], ["Si", 0.5, 0.8333, 0.4561], ["Si", 0.5, 0.3333, 0.4561], ["Si", 0.6667, 0.6667, 0.4561], ["Si", 0.8333, 0.0, 0.4561], ["Si", 0.6667, 0.1667, 0.4561], ["Si", 0.8333, 0.5, 0.4561], ["Si", 0.0, 0.8333, 0.4561], ["Si", 0.0, 0.3333, 0.4561], ["C", 1.0, 0.5, 0.4418], ["C", 0.1667, 0.8333, 0.4418], ["C", 0.0, 0.0, 0.4418], ["C", 0.1667, 0.3333, 0.4418], ["C", 0.3333, 0.6667, 0.4418], ["C", 0.3333, 0.1667, 0.4418], ["C", 0.5, 0.5, 0.4418], ["C", 0.6667, 0.8333, 0.4418], ["C", 0.5, 1.0, 0.4418], ["C", 0.6667, 0.3333, 0.4418], ["C", 0.8333, 0.6667, 0.4418], ["C", 0.8333, 0.1667, 0.4418], ["Si", 1.0, 0.5, 0.3983], ["Si", 0.1667, 0.8333, 0.3983], ["Si", 0.0, 0.0, 0.3983], ["Si", 0.1667, 0.3333, 0.3983], ["Si", 0.3333, 0.6667, 0.3983], ["Si", 0.3333, 0.1667, 0.3983], ["Si", 0.5, 0.5, 0.3983], ["Si", 0.6667, 0.8333, 0.3983], ["Si", 0.5, 1.0, 0.3983], ["Si", 0.6667, 0.3333, 0.3983], ["Si", 0.8333, 0.6667, 0.3983], ["Si", 0.8333, 0.1667, 0.3983], ["C", 0.1667, 0.6667, 0.3838], ["C", 0.3333, 0.0, 0.3838], ["C", 0.1667, 0.1667, 0.3838], ["C", 0.3333, 0.5, 0.3838], ["C", 0.5, 0.8333, 0.3838], ["C", 0.5, 0.3333, 0.3838], ["C", 0.6667, 0.6667, 0.3838], ["C", 0.8333, 0.0, 0.3838], ["C", 0.6667, 0.1667, 0.3838], ["C", 0.8333, 0.5, 0.3838], ["C", 0.0, 0.8333, 0.3838], ["C", 0.0, 0.3333, 0.3838], ["H", 0.1667, 0.6667, 0.3592], ["H", 0.3333, 0.0, 0.3592], ["H", 0.1667, 0.1667, 0.3592], ["H", 0.3333, 0.5, 0.3592], ["H", 0.5, 0.8333, 0.3592], ["H", 0.5, 0.3333, 0.3592], ["H", 0.6667, 0.6667, 0.3592], ["H", 0.8333, 0.0, 0.3592], ["H", 0.6667, 0.1667, 0.3592], ["H", 0.8333, 0.5, 0.3592], ["H", 0.0, 0.8333, 0.3592], ["H", 0.0, 0.3333, 0.3592], ["Si", 0.0021, 0.4974, 0.9989], ["Si", 0.1693, 0.83, 0.9996], ["Si", 0.002, 0.9963, 0.9994], ["Si", 0.1673, 0.3314, 0.0013], ["Si", 0.331, 0.6625, 0.9994], ["Si", 0.3342, 0.1615, 0.0008], ["Si", 0.4988, 0.5002, 0.0014], ["Si", 0.6687, 0.831, 0.9986], ["Si", 0.5029, 0.9968, 1.0], ["Si", 0.6644, 0.3304, 1.0], ["Si", 0.8312, 0.6602, 0.0006], ["Si", 0.8321, 0.1626, 0.9981], ["C", 0.1668, 0.6643, 0.0144], ["C", 0.3359, 0.9971, 0.0146], ["C", 0.1673, 0.1636, 0.014], ["C", 0.3319, 0.4981, 0.0151], ["C", 0.501, 0.8294, 0.0133], ["C", 0.4981, 0.3314, 0.0146], ["C", 0.6673, 0.666, 0.0148], ["C", 0.835, 0.9974, 0.0132], ["C", 0.6674, 0.1647, 0.0138], ["C", 0.834, 0.4956, 0.0139], ["C", 0.0008, 0.8297, 0.0136], ["C", 0.9987, 0.329, 0.0137], ["Si", 0.1666, 0.6662, 0.0576], ["Si", 0.3341, 0.9994, 0.0579], ["Si", 0.1665, 0.166, 0.0578], ["Si", 0.3328, 0.4999, 0.0581], ["Si", 0.5001, 0.8323, 0.0573], ["Si", 0.4994, 0.3328, 0.0579], ["Si", 0.6668, 0.6671, 0.0579], ["Si", 0.8335, 0.9993, 0.0572], ["Si", 0.667, 0.1664, 0.0574], ["Si", 0.8337, 0.4991, 0.0575], ["Si", 0.0001, 0.8326, 0.0574], ["Si", 0.9992, 0.3323, 0.0574], ["C", 0.1667, 0.5, 0.0722], ["C", 0.3333, 0.8333, 0.0722], ["C", 0.1667, 1.0, 0.0722], ["C", 0.3333, 0.3333, 0.0722], ["C", 0.5, 0.6667, 0.0722], ["C", 0.5, 0.1667, 0.0722], ["C", 0.6667, 0.5, 0.0722], ["C", 0.8333, 0.8333, 0.0722], ["C", 0.6667, 1.0, 0.0722], ["C", 0.8333, 0.3333, 0.0722], ["C", 0.0, 0.6667, 0.0722], ["C", 0.0, 0.1667, 0.0722], ["Si", 0.1667, 0.5, 0.1157], ["Si", 0.3333, 0.8333, 0.1157], ["Si", 0.1667, 1.0, 0.1157], ["Si", 0.3333, 0.3333, 0.1157], ["Si", 0.5, 0.6667, 0.1157], ["Si", 0.5, 0.1667, 0.1157], ["Si", 0.6667, 0.5, 0.1157], ["Si", 0.8333, 0.8333, 0.1157], ["Si", 0.6667, 1.0, 0.1157], ["Si", 0.8333, 0.3333, 0.1157], ["Si", 0.0, 0.6667, 0.1157], ["Si", 0.0, 0.1667, 0.1157], ["C", 0.1667, 0.6667, 0.1302], ["C", 0.3333, 0.0, 0.1302], ["C", 0.1667, 0.1667, 0.1302], ["C", 0.3333, 0.5, 0.1302], ["C", 0.5, 0.8333, 0.1302], ["C", 0.5, 0.3333, 0.1302], ["C", 0.6667, 0.6667, 0.1302], ["C", 0.8333, 0.0, 0.1302], ["C", 0.6667, 0.1667, 0.1302], ["C", 0.8333, 0.5, 0.1302], ["C", 0.0, 0.8333, 0.1302], ["C", 0.0, 0.3333, 0.1302], ["Si", 0.1667, 0.6667, 0.1736], ["Si", 0.3333, 0.0, 0.1736], ["Si", 0.1667, 0.1667, 0.1736], ["Si", 0.3333, 0.5, 0.1736], ["Si", 0.5, 0.8333, 0.1736], ["Si", 0.5, 0.3333, 0.1736], ["Si", 0.6667, 0.6667, 0.1736], ["Si", 0.8333, 0.0, 0.1736], ["Si", 0.6667, 0.1667, 0.1736], ["Si", 0.8333, 0.5, 0.1736], ["Si", 0.0, 0.8333, 0.1736], ["Si", 0.0, 0.3333, 0.1736], ["C", 1.0, 0.5, 0.1879], ["C", 0.1667, 0.8333, 0.1879], ["C", 0.0, 0.0, 0.1879], ["C", 0.1667, 0.3333, 0.1879], ["C", 0.3333, 0.6667, 0.1879], ["C", 0.3333, 0.1667, 0.1879], ["C", 0.5, 0.5, 0.1879], ["C", 0.6667, 0.8333, 0.1879], ["C", 0.5, 1.0, 0.1879], ["C", 0.6667, 0.3333, 0.1879], ["C", 0.8333, 0.6667, 0.1879], ["C", 0.8333, 0.1667, 0.1879], ["Si", 1.0, 0.5, 0.2314], ["Si", 0.1667, 0.8333, 0.2314], ["Si", 0.0, 0.0, 0.2314], ["Si", 0.1667, 0.3333, 0.2314], ["Si", 0.3333, 0.6667, 0.2314], ["Si", 0.3333, 0.1667, 0.2314], ["Si", 0.5, 0.5, 0.2314], ["Si", 0.6667, 0.8333, 0.2314], ["Si", 0.5, 1.0, 0.2314], ["Si", 0.6667, 0.3333, 0.2314], ["Si", 0.8333, 0.6667, 0.2314], ["Si", 0.8333, 0.1667, 0.2314], ["C", 0.1667, 0.6667, 0.2459], ["C", 0.3333, 0.0, 0.2459], ["C", 0.1667, 0.1667, 0.2459], ["C", 0.3333, 0.5, 0.2459], ["C", 0.5, 0.8333, 0.2459], ["C", 0.5, 0.3333, 0.2459], ["C", 0.6667, 0.6667, 0.2459], ["C", 0.8333, 0.0, 0.2459], ["C", 0.6667, 0.1667, 0.2459], ["C", 0.8333, 0.5, 0.2459], ["C", 0.0, 0.8333, 0.2459], ["C", 0.0, 0.3333, 0.2459], ["H", 0.1667, 0.6667, 0.2705], ["H", 0.3333, 0.0, 0.2705], ["H", 0.1667, 0.1667, 0.2705], ["H", 0.3333, 0.5, 0.2705], ["H", 0.5, 0.8333, 0.2705], ["H", 0.5, 0.3333, 0.2705], ["H", 0.6667, 0.6667, 0.2705], ["H", 0.8333, 0.0, 0.2705], ["H", 0.6667, 0.1667, 0.2705], ["H", 0.8333, 0.5, 0.2705], ["H", 0.0, 0.8333, 0.2705], ["H", 0.0, 0.3333, 0.2705], ["O", 0.0382, 0.0614, 0.7272], ["Hf", 0.1803, 0.1773, 0.9334], ["O", 0.9539, 0.7408, 0.9003], ["O", 0.9437, 0.955, 0.7907], ["O", 0.5167, 0.2553, 0.8459], ["Mg", 0.6472, 0.2211, 0.8763], ["O", 0.1091, 0.4014, 0.7193], ["O", 0.1876, 0.8395, 0.9623], ["O", 0.4865, 0.4995, 0.6688], ["Hf", 0.1147, 0.128, 0.8193], ["O", 0.4814, 0.5244, 0.8483], ["O", 0.4881, 0.6436, 0.7279], ["Mg", 0.6256, 0.611, 0.7559], ["O", 0.3299, 0.6626, 0.6673], ["Hf", 0.8996, 0.7585, 0.8173], ["O", 0.9332, 0.144, 0.8353], ["O", 0.2765, 0.7127, 0.7239], ["Hf", 0.4279, 0.8564, 0.8706], ["Hf", 0.8563, 0.8069, 0.9315], ["O", 0.1553, 0.2937, 0.7886], ["O", 0.4559, 0.4617, 0.789], ["O", 0.1985, 0.9371, 0.7254], ["Hf", 0.7416, 0.984, 0.8173], ["O", 0.1001, 0.4479, 0.8301], ["Hf", 0.3104, 0.5219, 0.7006], ["O", 0.8381, 0.3624, 0.8515], ["O", 0.7469, 0.8167, 0.835], ["Hf", 0.5913, 0.4354, 0.9334], ["O", 0.3295, 0.341, 0.721], ["O", 0.8168, 0.1199, 0.7812], ["O", 0.7017, 0.4018, 0.9003], ["O", 0.0364, 0.6858, 0.8463], ["Hf", 0.8443, 0.9771, 0.7522], ["O", 0.2255, 0.2987, 0.8468], ["Hf", 0.4624, 0.0981, 0.8131], ["O", 0.4997, 0.5122, 0.964], ["O", 0.3244, 0.1439, 0.9625], ["Mg", 0.7774, 0.4226, 0.7668], ["O", 0.7532, 0.5905, 0.7877], ["O", 0.0474, 0.9449, 0.8443], ["O", 0.1689, 0.8472, 0.6689], ["Hf", 0.6715, 0.14, 0.7019], ["O", 0.8407, 0.1803, 0.6676], ["Hf", 0.7073, 0.0239, 0.9247], ["O", 0.9833, 0.4871, 0.7794], ["Mg", 0.3076, 0.291, 0.7646], ["O", 0.6662, 0.8331, 0.6679], ["Mg", 0.653, 0.683, 0.6939], ["Mg", 0.6399, 0.6997, 0.871], ["Hf", 0.3434, 0.9789, 0.9347], ["O", 0.661, 0.6415, 0.9133], ["O", 0.5725, 0.831, 0.8948], ["O", 0.2877, 0.6164, 0.7821], ["Mg", 0.9777, 0.3096, 0.7954], ["O", 0.3173, 0.9516, 0.8463], ["O", 0.3387, 0.5615, 0.9062], ["Hf", 0.8323, 0.5055, 0.6952], ["O", 0.6462, 0.3309, 0.9629], ["O", 0.6731, 0.8322, 0.9598], ["Hf", 0.3422, 0.9094, 0.7008], ["O", 0.3268, 0.6492, 0.9616], ["O", 0.6039, 0.288, 0.7906], ["O", 0.0051, 0.0122, 0.669], ["O", 0.8185, 0.6529, 0.9632], ["O", 0.8273, 0.108, 0.721], ["Hf", 0.8832, 0.5333, 0.8789], ["Hf", 0.0172, 0.1996, 0.6977], ["O", 0.02, 0.4969, 0.962], ["O", 0.8194, 0.1481, 0.9607], ["O", 0.198, 0.0253, 0.9084], ["O", 0.3358, 0.1755, 0.666], ["O", 0.8012, 0.1761, 0.8928], ["O", 0.336, 0.691, 0.8388], ["O", 0.0709, 0.7722, 0.791], ["Hf", 0.1619, 0.4866, 0.9324], ["O", 0.6432, 0.8358, 0.7759], ["Hf", 0.4713, 0.3127, 0.6972], ["O", 0.0341, 0.486, 0.8962], ["Hf", 0.3132, 0.4907, 0.8187], ["O", 0.0138, 0.9965, 0.9609], ["O", 0.6481, 0.4975, 0.7177], ["Hf", 0.0076, 0.8651, 0.7034], ["O", 0.9793, 0.499, 0.6673], ["Mg", 0.0828, 0.5594, 0.7391], ["O", 0.5047, 0.992, 0.9617], ["O", 0.2652, 0.8138, 0.9007], ["Hf", 0.5942, 0.4415, 0.8214], ["Hf", 0.141, 0.6434, 0.8107], ["O", 0.5049, 0.0099, 0.6668], ["O", 0.8359, 0.6802, 0.669], ["Hf", 0.1395, 0.8757, 0.875], ["Mg", 0.4988, 0.6727, 0.9353], ["O", 0.5348, 0.9436, 0.7231], ["O", 0.4822, 0.1451, 0.7148], ["O", 0.3923, 0.9257, 0.7805], ["O", 0.9766, 0.6612, 0.721], ["O", 0.1152, 0.2873, 0.9048], ["O", 0.7865, 0.3394, 0.724], ["O", 0.2822, 0.1193, 0.7937], ["O", 0.5868, 0.0157, 0.8363], ["O", 0.1738, 0.3418, 0.6666], ["Hf", 0.447, 0.7889, 0.7568], ["Mg", 0.2144, 0.9379, 0.7695], ["O", 0.7618, 0.5886, 0.8479], ["O", 0.6585, 0.3309, 0.6678], ["O", 0.8525, 0.9671, 0.9109], ["O", 0.1731, 0.3305, 0.9628], ["Mg", 0.3394, 0.4056, 0.8832], ["Hf", 0.982, 0.302, 0.8696], ["O", 0.5177, 0.0461, 0.9024], ["O", 0.8098, 0.7995, 0.7264], ["O", 0.3903, 0.3149, 0.9157]]}, "definitions": "The barrier for holes is the channel's valence edge less the insulator's, and that for electrons is the insulator's conduction edge less the channel's. By our own rule, the glass's valence edge passes over one filled level for every 20 anions, which in oxides usually puts it 0.2 to 0.7 eV under the highest, and with nitrogen can put it further. Its conduction edge passes over up to as many empty levels that are spread over fewer than ten atoms.", "run_times": ["r²SCAN and HSE06 on the channel's crystal (8 atoms): 8 s on 16 vCPUs (Intel Xeon).", "melt, quench and vibrations of the glass with PET-MAD, 6 runs (108 atoms): 838 to 2,374 s each on 4 vCPUs (AMD EPYC, Intel Xeon).", "r²SCAN relaxation of the glass in the DFT code, 6 runs (108 atoms): 96 to 877 s each on 16 vCPUs (AMD EPYC).", "levels of the glass in the DFT code, once with HSE06 and twice with dielectric-dependent PBE0, 6 runs (108 atoms): 447 to 866 s each on 16 vCPUs (AMD EPYC).", "melt and quench of the insulator on the channel with PET-MAD, 10 runs (280 atoms): 1,397 to 1,761 s each on 16 vCPUs (AMD EPYC).", "r²SCAN relaxation of the stack in the DFT code, 10 runs (376 atoms): 265 to 769 s each on 16 vCPUs (AMD EPYC, Intel Xeon)."]}